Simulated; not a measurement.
{"property": "core-level binding energies and their shifts (XPS)", "surface": "dried amorphous SiO₂, with strained, exposed Si and 1.4 free OH per nm²", "species": "InMe3 (trimethylindium), after a reaction on the surface. It is split into C2H6In (bonded to the surface's O) and CH3 (bonded to the surface's Si). Within the adsorbate 1 In–C bond opened. Within the slab 1 Si–O bond opened.", "series": ["Core levels of the products of the adsorption of the compounds MMe3 on dried amorphous SiO₂, with strained, exposed Si and 1.4 free OH per nm², changing the central atom M", "Core levels of the products of the adsorption of InMe3 on amorphous SiO₂, changing how the surface is ended"], "slab": "The slab was cut from a glass that the learned potential PET-MAD-S 1.6 quenched from the melt, and that r²SCAN+rVV10 relaxed to zero stress. Its lower part is held, and the cut bonds there are capped with H or OH. That potential chose which silanols to condense, and annealed the top, and r²SCAN+rVV10 then chose among several forms. Here its cell has 58 O, 29 Si, 17 H, In and 3 C in all, on 1.45 nm², which makes 0.69 of the added species per nm². This is one patch of 1.5 nm² of one glass, whose sites differ from each other and from other patches'. It has strained small rings, and hollows about 5 Å deep. Its two silanols are a vicinal pair, with no hydrogen bond. One top Si is strongly flattened, and may be unusually reactive. The clean face is metastable, as a rearranged form of a slab of 95 atoms lies about 2.4 eV lower in r²SCAN+rVV10.", "definition": "A binding energy is the energy that takes one electron out of that atom's core shell, with the other electrons relaxed and the nuclei held, as in the main line of an X-ray photoelectron spectrum (XPS). It counts from the clean face's vacuum level, with the substrate's own lines held where they are on the clean face, as spectra are aligned in practice. A measured spectrum counts from the sample's Fermi level, and so lies several eV lower, so it's the distances between the lines here, the substrate's included, that compare with one. A shift is this line less the other, so that a positive one is a higher binding energy. Its initial-state part is the change in the depth of the shell's Kohn–Sham level without a hole, and its final-state part is the rest, which is negative where the hole is better screened. Satellites, multiplets and vibrations are left out.", "method": "Plane-wave PAW DFT in VASP 6.6.1, in r²SCAN, HSE06 and PBEsol, all on that one structure, with a cutoff of 450 eV, real-space projectors, Gaussian smearing of 0.05 eV, the Γ point, and the Coulomb kernel cut off across the vacuum. The PAW files are O, Si_GW, H, In_d and C. Each energy is the difference of two self-consistent total energies, with and without the hole (ΔSCF). The hole is spherical and has no spin, and the rest of the core is frozen. The runs have no spin. The electron leaves the slab. Our own classical correction turns the thin slab, with a hole in every cell, into a thick solid with one hole. It treats the hole as a charge in a layered dielectric (after Komsa and Pasquarello, Phys. Rev. Lett. 110, 095505, 2013), whose permittivity is the slab's own answer to a field in r²SCAN. With a hole the bands' fillings are held, with few or no empty bands, so VASP's warnings of too few bands and of their order are expected. The energy is minimised until a step gains under 3 meV, or for at most 16 steps (twice, if those still gain over 30), in PBEsol from the ground state's orbitals, and then in each other functional from the last one's. That aims at the state which grows out of the ground state, though where the hole pulls an empty level down, electrons can drift into it. Charges are Bader's, from critic2, and count the hole's own. They're only a rough guide to a shift, since a hole makes its atom's basin swell, and the border between two atoms of one element moves easily. So a species' gain of Bader electrons overstates what the hole draws from the slab, most of all where its atom is bonded to the surface. A bond here is a distance within about 0.4 Å of the sum of two covalent radii.", "scale": "The calculation gives only differences, so each functional is made to match one measured line of each element, which no shift depends on: In 3d5/2 at 443.9 eV from the Fermi level in indium (as given by the X-Ray Data Booklet), with HSE06 made to match r²SCAN on InMe3 gas instead; C 1s at 290.84 eV in CH4 gas (as given by Wang and Chong, 2025); Si 2p3/2 at 107.1 eV in SiH4 gas (our estimate from the 107.3 eV that Ozaki et al., 2016 give for Si 2p, which we take for the doublet's centre); O 1s at 539.9 eV in H2O gas (as given by Ozaki et al., 2016). ", "known_errors": "Our lab check was on OH, water and small molecules on oxides, half of them on TiO₂. r²SCAN missed 14 measured shifts between two lines of one element in one sample by 0.30 eV on average, or 11% of their mean size (HSE06 by 0.31 eV and PBEsol by 0.29 eV), and by 1.1 at most, and had the right sign in 14 of the 14 of 0.2 eV or more. It missed 4 distances between lines of unlike elements by 0.34 eV on average, or 0.16% (HSE06 by 0.26 eV and PBEsol by 0.53 eV), and by 0.5 at most. That met our own marks. It had no case like this one, with such a species on this sort of substrate, so these values' errors may be larger. The scale of In is set in a metallic crystal, and carries over to other materials less well. On such scales r²SCAN's binding energies of gases were off from measurements by -0.1 to +0.1 eV for Sn, -1.2 to -0.3 eV for Ti, -1.1 to -0.3 eV for Cr, +0.3 to +0.4 eV for Fe and +0.2 to +0.9 eV for Co (at most 0.3%), and no other element was tested. A distance between such a line and another element's has that error too, and shifts between like compounds should be surer. On the molecules by which we chose the PAW files, r²SCAN's shifts differed on average from those of all-electron PySCF, whose whole core relaxes, by 0.04 eV for In (2%; 3 molecules; 0.08 eV in the final-state part alone), 0.05 eV for C (1%; 10 molecules; 0.03 eV in the final-state part alone), 0.18 eV for Si (7%; 6 molecules; 0.11 eV in the final-state part alone) and 0.03 eV for O (2%; 8 molecules; 0.05 eV in the final-state part alone). In tests on a few insulators and semiconductors, a line moved by 0.03 eV on average and 0.16 at most with the holes twice as far apart, at the same coverage (21 holes, in PBEsol); by 0.03 eV on average and 0.10 at most with a thicker slab (9 holes, in PBEsol); by 0.01 eV on average and 0.08 at most with a finer k-mesh (15 holes, in PBEsol); by 0.03 eV on average and 0.13 at most with a cutoff of 600 eV and exact projectors (9 holes, in r²SCAN). Between our thin slabs of one compound, the distance of the substrate's own lines from each other varies by up to about 0.4 eV (0.7 in SrTiO₃). No shift of a surface species from a free molecule was checked against measurements, and such a one also has the error of the face's vacuum level. The lines are for this coverage, and include the field of the species in the other cells. In three PBEsol tests outside metals, a quarter of the coverage moved a line by 0.14 to 0.37 eV, or 14 to 27% of the species' change to the vacuum level. A line also depends on its structure: bonds 0.02 Å shorter moved one molecule's Hf 4f by 0.22 eV.", "substrate": {"about": "Its own lines are of a hole on one atom near the clean slab's middle, which is only 5 Å under its outermost atoms, moved by their initial-state shifts to the mean of that element's atoms there.", "binding_energy_eV": {"Si 2p3/2": {"r²SCAN": 108.81, "HSE06": 108.85, "PBEsol": 108.57}, "O 1s": {"r²SCAN": 538.17, "HSE06": 538.16, "PBEsol": 538.18}}, "standard_deviation_of_those_atoms'_levels_in_r²SCAN_eV": {"Si": 0.18, "O": 0.16}, "electronic_permittivity_in_the_slab's_middle_in_r²SCAN": 2.3, "change_of_the_vacuum_level_from_the_clean_face's_in_r²SCAN_eV": -0.64}, "lines": [{"line": "In 3d5/2", "atom": "In1", "which_is": "In in C2H6In, bonded to 2 C, and to O of the surface", "atoms_like_it_with_itself": 1, "bond_lengths_ang": {"C": [2.13, 2.14], "surface O": [2.04]}, "height_over_the_clean_face's_outermost_heavy_atom_ang": 0.8, "binding_energy_eV": {"r²SCAN": 451.07, "HSE06": 451.1, "PBEsol": 451.0}, "shifts": [{"from": "free InMe3's In bonded to 3 C", "eV": {"r²SCAN": 0.57, "HSE06": 0.61, "PBEsol": 0.5}, "initial-state_part_in_r²SCAN_eV": 1.22, "final-state_part_in_r²SCAN_eV": -0.65}], "in_r²SCAN": {"bader_charge_without_and_with_the_hole_e": [1.34, 1.75], "species'_gain_of_bader_electrons_with_the_hole": 0.18, "correction_for_the_hole's_images_already_included_eV": 2.4}}, {"line": "C 1s", "atom": "C2", "which_is": "C in CH3, bonded to 3 H, and to Si of the surface", "atoms_like_it_with_itself": 1, "bond_lengths_ang": {"H": [1.09, 1.09, 1.09], "surface Si": [1.84]}, "height_over_the_clean_face's_outermost_heavy_atom_ang": 0.1, "binding_energy_eV": {"r²SCAN": 290.61, "HSE06": 290.67, "PBEsol": 290.61}, "shifts": [{"from": "free InMe3's C bonded to 3 H and In", "eV": {"r²SCAN": 1.26, "HSE06": 1.29, "PBEsol": 1.14}, "initial-state_part_in_r²SCAN_eV": 1.45, "final-state_part_in_r²SCAN_eV": -0.19}], "in_r²SCAN": {"bader_charge_without_and_with_the_hole_e": [-0.81, -1.41], "species'_gain_of_bader_electrons_with_the_hole": 0.2, "correction_for_the_hole's_images_already_included_eV": 2.32}}, {"line": "C 1s", "atom": "C3", "which_is": "C in C2H6In, bonded to 3 H and In", "atoms_like_it_with_itself": 2, "bond_lengths_ang": {"H": [1.09, 1.09, 1.09], "In": [2.13]}, "height_over_the_clean_face's_outermost_heavy_atom_ang": 0.6, "binding_energy_eV": {"r²SCAN": 289.69, "HSE06": 289.73, "PBEsol": 289.77}, "shifts": [{"from": "free InMe3's C bonded to 3 H and In", "eV": {"r²SCAN": 0.34, "HSE06": 0.34, "PBEsol": 0.29}, "initial-state_part_in_r²SCAN_eV": 1.09, "final-state_part_in_r²SCAN_eV": -0.75}], "in_r²SCAN": {"bader_charge_without_and_with_the_hole_e": [-0.43, -1.22], "species'_gain_of_bader_electrons_with_the_hole": 0.11, "range_of_the_like_atoms'_initial-state_shifts_from_this_one_eV": [0.0, 0.18], "correction_for_the_hole's_images_already_included_eV": 2.4}}, {"line": "Si 2p3/2", "atom": "Si4", "which_is": "surface Si bonded to 3 O, and to C of the species", "atoms_like_it_with_itself": 1, "bond_lengths_ang": {"O": [1.62, 1.63, 1.64], "species C": [1.84]}, "height_over_the_clean_face's_outermost_heavy_atom_ang": -1.4, "binding_energy_eV": {"r²SCAN": 108.45, "HSE06": 108.5, "PBEsol": 108.25}, "shifts": [{"from": "the substrate's own line", "eV": {"r²SCAN": -0.36, "HSE06": -0.35, "PBEsol": -0.32}, "initial-state_part_in_r²SCAN_eV": -0.27, "final-state_part_in_r²SCAN_eV": -0.09}], "in_r²SCAN": {"bader_charge_without_and_with_the_hole_e": [3.13, 3.04], "correction_for_the_hole's_images_already_included_eV": 2.2}}, {"line": "O 1s", "atom": "O5", "which_is": "surface O bonded to Si, and to In of the species", "atoms_like_it_with_itself": 1, "bond_lengths_ang": {"Si": [1.58], "species In": [2.04]}, "height_over_the_clean_face's_outermost_heavy_atom_ang": -0.8, "binding_energy_eV": {"r²SCAN": 536.05, "HSE06": 536.0, "PBEsol": 536.14}, "shifts": [{"from": "the substrate's own line", "eV": {"r²SCAN": -2.12, "HSE06": -2.15, "PBEsol": -2.04}, "initial-state_part_in_r²SCAN_eV": -1.47, "final-state_part_in_r²SCAN_eV": -0.65}], "in_r²SCAN": {"bader_charge_without_and_with_the_hole_e": [-1.48, -0.84], "correction_for_the_hole's_images_already_included_eV": 2.26}}], "agreement_of_the_functionals": {"shifts_whose_sign_they_agree_on": 5, "shifts_whose_sign_they_disagree_on": 0, "their_mean_span": "0.09 eV, or 10% of the shifts' mean size"}, "clean_face's_top_atoms'_binding_energies_in_r²SCAN_eV": ["O bonded to H and Si, 0.3 Å deep: 538.64", "Si bonded to 4 O, 1.1 Å deep: 109.34", "O bonded to 2 Si, 1.6 Å deep: 537.91"], "structure": {"about": "In Å, with z along the outward normal. The atoms with lines are numbered, and the rest of the species and the slab's nearest atoms follow.", "cell_ang": [[12.048, 0.0, 0.0], [-0.184, 12.041, 0.0], [0.0, 0.0, 24.0]], "atoms": ["In1 0.00 0.00 0.00", "C2 2.91 2.26 -0.69", "C3 1.19 -1.75 -0.26", "Si4 1.94 2.11 -2.26", "O5 -1.17 -0.02 -1.67", "H 1.27 -1.90 -1.33", "H 0.68 -2.61 0.18", "H 2.18 -1.66 0.18", "H 3.98 2.18 -0.91", "H 2.68 1.47 0.02", "H 2.72 3.21 -0.20", "C -0.53 1.64 1.27", "H 0.08 2.50 1.00", "H -1.57 1.89 1.10", "H -0.36 1.41 2.32", "Si -2.31 0.91 -2.24", "O 2.48 3.17 -3.35", "O 0.40 2.55 -1.98", "O 2.11 0.57 -2.82", "H 3.81 -6.72 -1.22", "O -3.76 0.30 -1.78", "O -2.32 0.85 -3.92", "O -2.11 2.49 -1.69", "O 3.80 -3.25 -1.44", "H -1.30 -3.76 -1.46", "O -1.00 -4.59 -1.10", "Si 2.17 3.59 -4.87", "Si 3.12 -0.20 -3.86", "O -0.22 -0.62 -4.59", "O 1.57 -4.99 -1.69", "Si -0.91 3.53 -2.13", "O 4.09 0.94 -4.44", "O 3.97 -1.40 -3.20", "O -0.23 2.01 -4.79", "O 4.01 -5.80 -1.06", "Si -1.10 0.66 -4.98", "Si 3.15 -4.71 -1.91", "O 2.07 2.28 -5.81"]}, "run_times": ["the ground state of a slab in VASP, in PBEsol and then r²SCAN and then HSE06, with its answer to a field (108 atoms): 1,066 s on 16 vCPUs (AMD EPYC).", "a core hole of a slab in VASP, in PBEsol and then r²SCAN and then HSE06, 5 runs (108 atoms): 453 to 587 s each on 16 vCPUs (AMD EPYC, Intel Xeon)."]}